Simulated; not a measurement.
{"formula": "Ba2LaF8", "space_group": "Immm", "property": "optical response and colour of a metal", "method": {"name": "r²SCAN", "program": "dft", "known_error": "In our tests on 21 metals, its reflectance near 633 nm missed the measured one by 4 percentage points in the median, but by 19 to 28 in copper, TiN and AuAl₂, and in an earlier test by 38 in VN."}, "notes": ["The spectrum is that of independent particles, without local fields or spin–orbit coupling. The free electrons' damping isn't calculated, but taken as 0.1 eV. The transitions between bands are smeared by 0.1 eV, and their lifetimes, which would smooth peaks and dips, are left out.", "A reflectance is a flat surface's at normal incidence, and the colour is that of its mirror reflection in daylight. They and ε are means over polarisations. The film is free-standing and has that mean ε, and the sunlight is AM1.5G. The sphere is far smaller than the wavelength, and a value for a range is a mean over photon energy.", "These are the figures of the magnetic order that is given, and can change much with that order. The plasma energy and colour can be far off if the moments are false. r²SCAN misplaces the f levels of La, so the transitions from or to them are unreliable.", "The lowest plasmon is taken as the first energy at which ε₁ rises through zero with an ε₂ under 2, or under 5 if that zero is sharp. The strongest peak of energy loss can lie far higher.", "The remaining notes are on the crystal's structure and ground state.", "r²SCAN can give a metal moments that are too large, or that the real one lacks, and can choose the wrong order."], "caution": "The crystal's structure or ground state is in some doubt; see the notes after the results.", "values": {"unscreened_plasma_energy_of_free_electrons_eV": 0.3, "least_unscreened_plasma_energy_over_polarisations_eV": 0.19, "polarisation_of_plasmon_and_onset": "along c", "lowest_plasmon_eV": 0.84, "interband_onset_eV": null, "width_of_clear_window_above_plasmon_eV": 0.0, "reflectance_percent": {"450 nm": 3, "550 nm": 3, "633 nm": 4, "650 nm": 5}, "permittivity_at_633_nm": {"ε1": 1.6, "ε2": 0.33}, "interband_ε2": {"0.5 eV": 2.1, "0.75 eV": 1.9, "1 eV": 2.0, "1.25 eV": 1.8, "1.5 eV": 1.2, "2 eV": 0.31, "3 eV": 0.0, "5 eV": 0.0}, "colour_CIELAB": {"L*": 21, "a*": 5, "b*": 0, "C*": 5}, "sunlight_absorbed_by_an_opaque_piece_percent": 91, "daylight_through_a_10_nm_film_percent": 97, "width_of_hyperbolic_range_eV": 0.38, "absorption_of_a_small_sphere_in_water_um2_per_um3": {"400 to 700 nm": 1.9, "700 to 1350 nm": 7.8}, "mean_interband_ε2_from_800_to_2500_nm": 1.8}, "structure": {"cell": {"a": 4.425, "b": 5.963, "c": 12.85}, "sites": [["Ba", "4i", 0, 0, 0.3222], ["La", "2a", 0, 0, 0], ["F", "4h", 0, 0.2744, 0.5], ["F", "4j", 0.5, 0, 0.1824], ["F", "8l", 0, 0.2586, 0.1396]], "relaxed_in": "r²SCAN", "starting_structure": "a calculated one from the Alexandria database"}, "ground_state": {"method": "r²SCAN", "program": "dft", "energy_above_hull_meV_per_atom": 59, "magnetic_order": "ferromagnetic", "kind_of_order_is_decided_in_this_method": false}, "notes_on_the_results": {"notes": ["The free electrons' plasma energy is 0.30 eV (0.2 along a, 0.2 along b and 0.4 along c). The plasmon is given for light polarised along c, where the crystal conducts best. With the transitions between bands, the lowest plasmon lies at 0.84 eV, where that polarisation's ε₁ rises through zero and ε₂, with the free electrons' part, is 1.5. By axis, the lowest plasmons are: none under 8 eV along a, none under 8 eV along b and 0.84 eV along c.", "For light polarised along c, the ε₂ of the transitions between bands is already over 1 at 0.3 eV, the lowest energy that is looked at, so no onset is given. But it falls under 1 higher up. Counting only energies below 5 eV, it stays there longest from 1.87 eV, and that stretch ends at 8.53 eV. It is over 1 at the plasmon, so no clear window, in which it would stay under 1, opens there.", "At 633 nm, depending on the polarisation, it reflects 5% along a, 2% along b and 6% along c, a contrast of 4 points.", "Between 0.5 and 5 eV, a small sphere of it in water absorbs with its most prominent peak at 0.65 eV, where its cross-section for each volume is 10 μm² per μm³ and ε is −2.8 + 2.5i for the polarisation that absorbs most. The sphere's plasmon needs ε₁ near −3.5 and a small ε₂.", "From 0.3 eV, the lowest energy that is looked at, to 0.68 eV the crystal is hyperbolic: ε₁ is negative for one polarisation and positive for another, and in both larger in size than ε₂. The loss matters least at 0.40 eV, where ε is 2.7 + 1.1i along a, 4.4 + 1.4i along b and −17 + 3.1i along c. Its upper end is set by the negative ε₁, and just beyond it ε is −2.1 + 2.2i along c.", "The remaining notes are on the crystal's structure and ground state.", "The crystal's relaxation began in space group C2/m with 11 atoms in the primitive cell, and ended within 0.03 Å of the higher symmetry of space group Immm.", "The magnetic order is undecided, since the lowest states are too close to rank with confidence.", "The ground state's Fermi level lies about 0.2 eV below a gap of about 6.6 eV, with 1 hole between them for every 11 atoms. The crystal's carriers and moments are those of holes in its anions' p bands. A functional without exact exchange spreads such holes too far, and so can a hybrid on the same symmetric structure. A real crystal would probably trap them, on single anions or in bonds between two, and not be a magnetic metal."]}, "run_times": {"this_property": ["r²SCAN single point with independent-particle optics (11 atoms, 576 k-points, 74 empty bands, k·p interpolation between the k-points, spin-polarised): 21 min on 16 vCPUs (AMD EPYC)."]}}